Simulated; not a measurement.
{"formula": "FeWO4", "space_group": "Pbcn", "property": "electric field gradients and quadrupole couplings", "method": {"name": "r²SCAN+U (U = 2.5 eV on Fe and 3 eV on W)", "program": "dft", "known_error": "In our tests on 74 crystals, none a known magnet or with a U, 83 quadrupole couplings lay typically 10% from the measured ones, but small ones can be far off, and in four salts with nearly degenerate d orbitals Fe's Mössbauer splittings were mostly 1.6 to 3 times too large."}, "notes": ["The gradients are for atoms at rest. Vzz is the tensor's principal value of largest size. A coupling is the size of eQVzz/h, for the isotope's tabulated quadrupole moment Q (Stone, IAEA, INDC(NDS)-0833, 2021). A site's number counts its element's sites in the structure's order.", "Spin–orbit coupling is left out, which can move the gradients at and beside W. In our tests it moved some heavy elements' by next to nothing, and Bi's in Bi₂Se₃ by over half.", "We haven't compared a gradient at W with measurement, so the known error doesn't cover it.", "The gradients are those of the magnetic state, whose order, uneven filling of the orbitals or slight distortion can give a site a gradient or an asymmetry that the structure's symmetry forbids. Where it makes a site's atoms differ, the largest is given. An NQR line leaves out the hyperfine field of that order, which would split it.", "The remaining notes are on the crystal's structure and ground state.", "In our tests on oxides, the gap in r²SCAN with a U missed measured ones by 0.5 eV on average, and was about as often too wide as too narrow.", "With spin–orbit coupling a gap in r²SCAN+U is usually too narrow, so it needn't be nearer the real one than the gap without.", "r²SCAN+U can choose the wrong magnetic order, or give one to a crystal that really has none."], "caution": "Some of these results are doubtful; see the notes after them.", "structure": {"cell": {"a": 4.708, "b": 5.71, "c": 10.152}, "sites": [["Fe", "4a", 0, 0, 0], ["W", "4c", 0, 0.3715, 0.25], ["O", "8d", 0.1918, 0.2965, 0.0958], ["O", "8d", 0.2429, 0.0701, 0.3215]], "relaxed_in": "r²SCAN+U (U = 2.5 eV on Fe and 3 eV on W)", "starting_structure": "a calculated one from the Alexandria database"}, "values": {"sites": {"Fe": {"Vzz_1e21_V_per_m2": 16.3, "asymmetry": 0.49}, "W": {"Vzz_1e21_V_per_m2": -46.9, "asymmetry": 0.26}, "O1": {"Vzz_1e21_V_per_m2": -4.13, "asymmetry": 0.8, "Vzz_axis": "at 63° to its shortest bond (to W)", "isotope": "17O", "quadrupole_coupling_size_MHz": 2.55, "highest_NQR_line_MHz": 0.698}, "O2": {"Vzz_1e21_V_per_m2": 3.29, "asymmetry": 0.97, "Vzz_axis": "at 28° to its shortest bond (to W)", "isotope": "17O", "quadrupole_coupling_size_MHz": 2.04, "highest_NQR_line_MHz": 0.541}}}, "ground_state": {"method": "r²SCAN+U", "program": "dft", "energy_above_hull_meV_per_atom": 41, "magnetic_order": "antiferromagnetic"}, "notes_on_the_results": {"notes": ["By Löwdin's projections, O1's p orbital along the axis of Vzz holds 1.74 electrons, and the two across it 1.65 each on average; O2's p orbital along the axis of Vzz holds 1.59 electrons, and the two across it 1.68 each on average. These counts move charge from anions to cations, so they compare only between sites with like neighbours, and to about 0.03 electron. In our tests an imbalance of under 0.2 electron followed the gradient poorly.", "Where the asymmetry is near 1, Vzz's sign and axis say little.", "The remaining notes are on the crystal's structure and ground state.", "The crystal lies 41 meV per atom above another structure of this formula, a measured one (COD 9008124) in space group P2/c.", "The electrons with a U may settle in several states, and this is the lowest that a search found in this cell."]}, "run_times": {"this_property": ["r²SCAN+U single point with electric field gradients (24 atoms, 144 k-points, spin-polarised): 23 s on 16 vCPUs (AMD EPYC).", "r²SCAN+U single point (24 atoms, 144 k-points, spin-polarised): 25 s on 16 vCPUs (AMD EPYC).", "Together these used 13 vCPU-minutes."]}}